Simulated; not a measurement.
{"step": "Ru(CH2CHCHCH)(PhEt)* → Ru(PhEt)* + CH2CHCHCH*", "abbreviations": {"PhEt": "ethylbenzene, C8H10"}, "face": "Ru(10-11)", "about": "Part of a network of reactions for the thermal atomic layer deposition of Ru on itself. The slab was cut from the crystal at rev-vdW-DF2's lattice (a = 2.711, c = 4.276 Å), and is 6.5 Å thick, with its lowest 50% of atoms held. In rev-vdW-DF2 its surface energy is 10% above that of the lowest face that was tried, (0001). In rev-vdW-DF2's tests of this slab with Cl, CO and an adatom, a finer k-mesh than the energies' moved an energy of adsorption by up to 0.02 eV (1.0%), a wider cell (where the site was the same) by 0.008 eV (0.4%), and more held layers by 0.09 eV (4.8%), where the percentages are of those energies' mean size.", "method": "Plane-wave PAW DFT in our DFT code. rev-vdW-DF2 made the structures and vibrations, from starts that learned potentials proposed, and r²SCAN+rVV10, optB88-vdW and RPBE are single points on those structures. optB88-vdW is close kin to rev-vdW-DF2, so their agreement shows little, and RPBE has no dispersion, so it binds large fragments too weakly. A star marks what is adsorbed. Each fragment is alone in its cell on a clean face, where a film that grows is crowded and rough. Energies are electronic, with no zero-point energy unless they say so. The slab is Ru96, with its lowest 48 atoms held, in a cell of 1.59 nm² by 25 Å, with a dipole correction. Its k-mesh is 2×2 shifted for structures and 2×2 shifted for energies, which are extrapolated from a Gaussian smearing of 0.2 eV. Each energy had a search for lower electronic states. rev-vdW-DF2's also tested for a magnet, and the other methods have spin only where it found one. Wavenumbers are with the slab held still, so by the reduced mass the stretch of a bond to one of its atoms is too low, by up to about half where that atom is much the lighter. Reactants and products are each at their lowest found, and apart, from runs that aren't among those timed here. Atoms count as bonded within 1.22 times the sum of their covalent radii plus 0.1 Å, and hollows of different stacking aren't told apart.", "search": "The learned potential PET-MAD began 32 scans, and refined the lowest, which it also tried at 24 other places. Another learned potential climbed from 32 copies of the lowest tops. DFT tried 3 of the lowest paths, and a lower one may exist. Moves between sites and conformers are taken to be faster than the step. One calculator jumped between all these structures, which is the likely cause of any warning on its trajectory's energy.", "known_errors": ["Against 15 barriers of small molecules on Ru, Rh, Ir and NiAl, derived from measurements (three are those of functionals that match molecular beams, one of them RPBE), the mean absolute error was 0.41 eV (46% of the mean size) in rev-vdW-DF2, 0.50 (55%) in r²SCAN+rVV10, 0.35 (39%) in optB88-vdW and 0.16 (18%) in RPBE. On average rev-vdW-DF2 put the 7 from the gas 0.56 eV (77%) too low, the 5 splittings on the surface 0.29 eV (31%) too low and the 3 recombinations 0.28 eV (22%) too high. In rev-vdW-DF2, 29 differences between them of over 0.2 eV (0.87 on average) were 58% off, and 86% had the right sign. So rev-vdW-DF2 missed our pass mark (0.2 eV and 25%, with differences under 50% off and 85% right in sign). RPBE met it. Trends between faces are barely tested. No measured case had a halogen, a precursor or a large ligand, or was on Mo or a silicide.", "In all 26 whole reactions that were checked against tabulated enthalpies (of metal halides, carbonyls and RuO₄), all four methods put the way from the gaseous precursor to the film too far uphill, by a mean 1.6 to 1.9 eV a molecule (47% to 57% of the mean size). Their spread doesn't show this error, and how it's shared among the steps is unknown.", "A random 162 steps were searched again on PET-MAD alone, about three times as hard and from another seed. In rev-vdW-DF2 its top was over 0.1 eV lower (about 14% of a typical barrier) in 24, and that much higher in 11. Only 10 of the lower ones were converged saddles that lead to the products, and those were at most 0.5 eV lower.", "As a test of the program alone, VASP made r²SCAN+rVV10 single points on the same structures for 1099 steps of smaller fragments without spin. Its barriers differed from our DFT code's by a mean 0.004 eV (0.6% of their mean size), and by at most 0.03."], "outcome": "The top is a saddle that was converged on DFT's forces, with a negative curvature along its mode. DFT relaxations from its two sides gave the structures before and after it. Those could stop at 0.05 eV/Å, so either may be a shelf and no true minimum.", "top_above_the_reactants_eV": {"rev-vdW-DF2": 0.29, "r²SCAN+rVV10": 0.28, "optB88-vdW": 0.36, "RPBE": 0.37, "range": "0.09 eV, 28% of their mean size (0.08 eV without RPBE)"}, "reaction_energy_eV": {"rev-vdW-DF2": -0.39, "r²SCAN+rVV10": -0.4, "optB88-vdW": -0.45, "RPBE": -0.88, "range": "0.49 eV, 92% of their mean size (0.06 eV without RPBE)", "signs": "agree"}, "rates": {"about": "By transition-state theory, at kT/h over the highest in free energy of the top and the two sides, with no tunnelling, diffusion or count of equivalent paths. Where two fragments meet, a constant is per site, and is to be multiplied by both coverages. The adsorbate's atoms vibrate harmonically on a rigid slab, with imaginary modes and those under 50 cm⁻¹ raised to that, which understates the entropy of what is loosely bound.", "°C": [200, 300, 400], "forward": {"rev-vdW-DF2_zero_point_change_to_the_top_eV": -0.02, "rev-vdW-DF2_prefactor_over_the_top_at_300_°C_per_s": "1.2e+13", "log10_rate_constant_per_s": {"rev-vdW-DF2": [10.1, 10.7, 11.0], "r²SCAN+rVV10": [10.3, 10.8, 11.1], "optB88-vdW": [9.4, 10.1, 10.5], "RPBE": [9.2, 9.9, 10.4], "range": [1.1, 0.9, 0.7], "range_without_RPBE": [0.9, 0.7, 0.6]}}, "backward": {"rev-vdW-DF2_zero_point_change_to_the_top_eV": -0.11, "rev-vdW-DF2_prefactor_over_the_top_at_300_°C_per_s": "2.1e+12", "log10_rate_constant_per_s": {"rev-vdW-DF2": [6.3, 7.4, 8.1], "r²SCAN+rVV10": [6.3, 7.4, 8.1], "optB88-vdW": [4.9, 6.2, 7.1], "RPBE": [0.1, 2.2, 3.8], "range": [6.2, 5.2, 4.3], "range_without_RPBE": [1.4, 1.2, 1.0]}}}, "in_rev-vdW-DF2": {"apart": {"Ru(CH2CHCHCH)(PhEt)*": "Ru to 4 Ru; C to 1 Ru (×7); C to 2 Ru", "Ru(PhEt)*": "Ru to 4 Ru", "CH2CHCHCH*": "C to 3 Ru; C to 1 Ru (×2); C to 2 Ru"}, "along_the_path": {"before": {"eV_against_the_top_on_the_structures_mesh": -0.05, "parting_Ru1–C26_Å": 2.47, "bonded": "Ru to 5 Ru; C to 1 Ru (×8); C to 3 Ru"}, "top": {"eV_against_the_top_on_the_structures_mesh": 0.0, "parting_Ru1–C26_Å": 2.85, "bonded": "Ru to 4 Ru; C to 1 Ru (×8); C to 3 Ru"}, "after": {"eV_against_the_top_on_the_structures_mesh": -0.01, "parting_Ru1–C26_Å": 3.14, "bonded": "Ru to 4 Ru; C to 1 Ru (×6); C to 3 Ru"}}, "at_the_top": {"bonds_to_the_slab_Å": {"Ru1–Ru(s)": [2.45, 2.47, 2.55, 2.55], "C9–Ru(s)": [2.48], "C12–Ru(s)": [2.47], "C14–Ru(s)": [2.34], "C16–Ru(s)": [2.12], "C18–Ru(s)": [2.34], "C20–Ru(s)": [2.06, 2.17, 2.39], "C22–Ru(s)": [2.19], "C24–Ru(s)": [2.3], "C26–Ru(s)": [2.17]}, "own_bonds_Å": {"C2–C6": 1.53, "C6–C9": 1.51, "Ru1–C10": 2.09, "C9–C10": 1.46, "Ru1–C12": 2.45, "C10–C12": 1.45, "C12–C14": 1.44, "C14–C16": 1.46, "C9–C18": 1.44, "C16–C18": 1.46, "C20–C22": 1.44, "C22–C24": 1.46, "C24–C26": 1.43}, "bader_charge_e": -0.8, "bader_charges_e": {"Ru1": 0.23, "C2": 0.03, "C6": 0.06, "C9": -0.08, "C10": -0.13, "C12": -0.11, "C14": -0.12, "C16": -0.11, "C18": -0.13, "C20": -0.39, "C22": -0.1, "C24": -0.09, "C26": -0.15}, "work_function_eV": {"clean": 5.2, "with_it": 4.06}, "d_band_centre_of_the_bonded_atoms_when_clean_eV": -1.38, "largest_move_of_a_slab_atom_Å": 0.2, "wavenumbers_cm-1": "52 58 70 86 91 95 111 119 167 171 190 206 227 252 293 321 322 335 359 377 444 462 480 500 522 567 613 615 703 706 719 758 766 776 799 808 830 834 857 884 900 934 942 960 962 1006 1031 1034 1048 1065 1105 1133 1136 1181 1205 1248 1282 1295 1311 1334 1352 1353 1357 1365 1386 1395 1418 1443 1449 2645 2652 2867 2899 2928 2941 2947 2959 3002 3007 3015 3023 3035 3049 3078", "structure_Å": "Ru1 0.00 0.00 1.46; C2 0.12 3.58 4.62; H3 0.96 4.09 5.11; H4 -0.67 4.32 4.44; H5 -0.28 2.83 5.32; C6 0.57 2.92 3.31; H7 0.97 3.69 2.63; H8 1.39 2.21 3.51; C9 -0.57 2.20 2.62; C10 -0.93 0.87 3.11; H11 -0.50 0.52 4.05; C12 -2.15 0.25 2.61; H13 -2.45 -0.71 3.04; C14 -3.16 1.06 1.98; H15 -4.20 0.73 2.12; C16 -2.94 2.48 1.80; H17 -3.75 3.16 2.12; C18 -1.57 2.99 1.95; H19 -1.47 4.08 2.07; C20 2.88 0.91 1.41; H21 2.96 1.96 1.80; C22 3.66 -0.06 2.13; H23 4.44 0.28 2.82; C24 3.29 -1.47 2.18; H25 4.08 -2.15 2.51; C26 1.94 -1.93 2.24; H27 1.75 -2.93 2.65; H28 1.18 -1.20 2.64; Ru(s) 1.72 0.51 -0.24; Ru(s) -0.18 -1.73 -0.26; Ru(s) -0.31 2.18 0.16; Ru(s) -2.20 -0.06 0.16; Ru(s) -3.00 2.52 -0.31; Ru(s) 3.40 2.54 -0.26; Ru(s) 4.33 0.04 0.05; Ru(s) 2.45 -2.12 0.14"}}, "notes": ["Whatever has over nine atoms other than H is in a wider cell than the rest. Each energy is taken against its own cell's clean slab."], "doubts": ["Some of these results are doubtful; see the notes after them."], "notes_on_the_results": {"doubts": ["On a rigid slab the saddle has no imaginary mode, so its lowest one is left out of the rates."]}, "run_times": ["a search for a fragment's poses with the learned potential PET-MAD (124 atoms): 1,188 s on 16 vCPUs (Intel Xeon).", "a search for a step's saddles with the learned potential PET-MAD (124 atoms): 1,194 s on 16 vCPUs (Intel Xeon).", "rev-vdW-DF2 search for a saddle and its ends in our DFT code, with the learned potential PET-MAD choosing the steps, 2 runs (124 atoms): 1,204 to 1,340 s each on 16 vCPUs (AMD EPYC, Intel Xeon).", "rev-vdW-DF2 relaxation of a slab in our DFT code (96 atoms): 107 s on 16 vCPUs (Intel Xeon).", "rev-vdW-DF2 single point on a slab in our DFT code, with a search for lower electronic states, 3 runs (96 to 124 atoms): 45 to 781 s each on 16 vCPUs (AMD EPYC, Intel Xeon).", "r²SCAN+rVV10 single point on a slab in our DFT code, with a search for lower electronic states, 2 runs (96 to 124 atoms): 294 to 422 s each on 16 vCPUs (AMD EPYC, Intel Xeon).", "optB88-vdW single point on a slab in our DFT code, with a search for lower electronic states, 2 runs (96 to 124 atoms): 58 to 72 s each on 16 vCPUs (AMD EPYC).", "RPBE single point on a slab in our DFT code, with a search for lower electronic states, 2 runs (96 to 124 atoms): 39 to 52 s each on 16 vCPUs (AMD EPYC).", "searches for saddles and their ends with a learned potential, and not DFT (124 atoms): 34 s on one shared H100.", "rev-vdW-DF2 force constants of an adsorbate by finite differences in our DFT code, 5 runs (124 atoms): 1,298 to 2,070 s each on 16 vCPUs (AMD EPYC, Intel Xeon)."]}